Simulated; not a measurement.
{"molecule": "TaCl5(py)", "what": "How pentachloro(pyridine)tantalum ionises, takes up an electron and breaks into ions, in the gas", "formula": "C5H5Cl5NTa", "ligands": {"py": "pyridine"}, "about": "Each species is calculated as one molecule in vacuum, in its lowest form found. Molecules are chosen to fill series, and some have never been made.", "series": ["The ions of MCl5(py), in the gas", "The ions of TaCl5L (L neutral), in the gas", "Ions by the loss of Cl from MCl5(py), in the gas", "Ions by the loss of Cl from TaCl5L (L neutral), in the gas", "Ions by the loss of py from MCl5(py), in the gas", "Ions by the loss of L from TaCl5L (L neutral), in the gas"], "method": {"program": "PySCF 2.15.1, with density fitting. Our own code converges most of its orbitals, by direct minimisation, moves the atoms, and does some of its sums in a faster order.", "structures": "Relaxed in ωB97X-D3(BJ) and def2-TZVP (def2-SVP on C and H past 12 atoms), with core potentials beyond Kr, and with diffuse s and p functions for an anion. Differences of its forces gave the harmonic vibrations. Hirshfeld's charges and spins rest on spherical, spin-restricted Hartree–Fock atoms in their ground configurations, with fractional fillings.", "search": "A neutral's shapes, conformers and spins were searched with the learned potential OrbMol-v2, and then with DFT. Each ion was relaxed in its likely spins, first in def2-SVP, from the neutral's structure, from forms that the potential proposed and, with up to 8 atoms, from stretched and bent ones. It's the lowest form that any start reached, even if its bonds changed. Other isomers weren't searched for, and may lie lower.", "energies": "Differences of single points on those structures, with all electrons and scalar relativity (X2C), in x2c-TZVPPall with diffuse s, p and d functions (on H, x2c-TZVPall with a diffuse s). Each electronic state is the lowest found in ωB97X-D3(BJ), and the other methods start from it. Open shells are unrestricted, and so is a singlet where that was found to lower it. The main method is ωB97M-V, whose VV10 term is added after convergence, and B2GP-PLYP is a double hybrid. Each species has the spin that is lowest in ωB97M-V, unless all three other functionals put another lower. PBE0, and r²SCAN more so, tend to spread a hole or an extra electron too widely, which makes such ions too stable. An anion counts only if it holds its electron, in ωB97M-V and at its own structure, since the energy of one that doesn't depends on the basis.", "shared_terms": "Every method's value includes the same spin–orbit shift, from two-component X2C with Boettger's screening, in a split-valence basis, with 30% exact and 70% non-collinear Slater exchange, whose spin part is scaled where a transition metal's spin would otherwise change. In tests that scaling itself lowered a state by up to 0.14 eV (2% of an ionisation energy), and which states had it isn't recorded. The shift can also miss much of a degenerate level's lowering, which matters most in small radicals of heavy metals. Adiabatic values and thresholds are for 0 K, with the same unscaled zero-point energies. Vertical ones have none. An affinity is positive where the anion lies below the neutral.", "neutrals_whose_search_was_refined_in_PBE0-D3(BJ)_in_dft": ["TaCl5(py)", "TaCl5", "pyridine"]}, "checks_against_measurements": ["On 24 measured vertical ionisation energies of transition metals' compounds (d⁰ and d¹⁰ halides and oxides, metallocenes and two carbonyls), ωB97M-V is off by a mean of 0.22 eV (2.3%), which passes the limit of 5% that was set beforehand, as do its trends. It had no case like this one, so this counts as unchecked.", "On 23 measured adiabatic ionisation energies of transition metals' compounds (small oxides, carbonyls, Cp compounds and three monofluorides), ωB97M-V is off by a mean of 0.22 eV (2.9%), which passes the limit of 5% that was set beforehand, as do its trends. It had no case like this one, so this counts as unchecked.", "On 36 measured adiabatic electron affinities of transition metals' compounds (mostly oxides and carbonyls, with only two halides), ωB97M-V is off by a mean of 0.20 eV (9.8%), which passes the limit of 12% that was set beforehand, as do its trends. It had no case like this one, so this counts as unchecked.", "On 14 measured vertical detachment energies (two thirds of them of metal halides' closed-shell anions), ωB97M-V is off by a mean of 0.13 eV (2.7%), but that is too few to judge. It gave no value for 1 more. Its mean signed error is -2.0%, and its largest is 0.22 eV. Its differences between related molecules are 17% off, and 5 of the 5 that are clearly not zero have the right sign. The other methods' mean errors are PBE0-D3(BJ) 11.1% on 14, r²SCAN-D4 15.0% on 14, B2GP-PLYP-D3(BJ) 5.4% on 14, CCSD(T) 1.2% on 14.", "On 16 measured thresholds of dissociative ionisation (of halomethanes, three hydrides and three carbonyls), ωB97M-V is off by a mean of 0.25 eV (2.1%), which passes the limit of 3% that was set beforehand, as do its trends. It had no case like this one, so this counts as unchecked.", "Vertical affinities and the other thresholds have no check of their own."], "check_of_the_search": "120 of these molecules, of up to 25 atoms, were drawn at random and calculated again from other starts, with twice the search. Of 63 main-group ones, 59 kept their ionisation energies and adiabatic affinity within 0.05 eV (about 0.5% of an ionisation energy), and in 1 a value changed by over 0.2 eV or only one search found the ion. Of 57 with a transition metal, 54 kept their ionisation energies and adiabatic affinity within 0.05 eV (about 0.5% of an ionisation energy), and in none a value changed by over 0.2 eV or only one search found the ion.", "check_in_a_second_code": "Psi4 1.11 repeated ωB97M-V's single points for 56 small molecules drawn at random, from its own first guess and with no search for the electronic state. Of 99 adiabatic ionisation energies and affinities, 88 agree within 0.02 eV (about 0.2% of an ionisation energy, or 1% of an affinity), and 9 differ by over 0.1 eV. In 8 of those Psi4's total energies are the higher, as they would be if it stopped in a higher state. The median difference is 0.3 meV. ", "ionisation": {"vertical_ionisation_energy": {"eV": {"ωB97M-V": 10.38, "PBE0-D3(BJ)": 9.83, "r²SCAN-D4": 9.49, "B2GP-PLYP-D3(BJ)": 10.46}, "agreement": "They agree on its sign, and span 0.97 eV (9% of ωB97M-V's).", "of_which_eV": {"spin–orbit": 0.0}}, "adiabatic_ionisation_energy": {"eV": {"ωB97M-V": 9.47, "PBE0-D3(BJ)": 9.29, "r²SCAN-D4": 9.26, "B2GP-PLYP-D3(BJ)": 9.42}, "agreement": "They agree on its sign, and span 0.21 eV (2% of ωB97M-V's).", "of_which_eV": {"zero-point": 0.0, "spin–orbit": -0.01}}, "the_ion's_relaxation_from_the_neutral's_structure_in_ωB97M-V_eV": -0.9, "the_orbital_that_is_emptied_in_ωB97M-V": {"percent_on": {"C 2p": 86, "Cl 3p": 12}, "rms_radius_Å": 2.1, "without_that_electron_it_is_a": "doublet"}}, "attachment": {"vertical_electron_affinity": {"eV": {"ωB97M-V": 2.03, "PBE0-D3(BJ)": 1.98, "r²SCAN-D4": 1.97, "B2GP-PLYP-D3(BJ)": 1.79}, "agreement": "They agree on its sign, and span 0.24 eV (12% of ωB97M-V's).", "of_which_eV": {"spin–orbit": 0.06}}, "adiabatic_electron_affinity": {"eV": {"ωB97M-V": 2.36, "PBE0-D3(BJ)": 2.19, "r²SCAN-D4": 2.17, "B2GP-PLYP-D3(BJ)": 2.08}, "agreement": "They agree on its sign, and span 0.28 eV (12% of ωB97M-V's).", "of_which_eV": {"zero-point": 0.04, "spin–orbit": 0.06}}, "anion's_vertical_detachment_energy": {"eV": {"ωB97M-V": 2.61, "PBE0-D3(BJ)": 2.44, "r²SCAN-D4": 2.38, "B2GP-PLYP-D3(BJ)": 2.3}, "agreement": "They agree on its sign, and span 0.31 eV (12% of ωB97M-V's).", "of_which_eV": {"spin–orbit": 0.07}}, "the_ion's_relaxation_from_the_neutral's_structure_in_ωB97M-V_eV": -0.29, "the_extra_electron's_orbital_in_the_relaxed_anion_in_ωB97M-V": {"percent_on": {"Ta 5d": 68, "Cl 3p": 22, "beyond the free atoms' filled and partly filled shells": 6}, "rms_radius_Å": 1.8, "without_that_electron_it_is_a": "singlet"}}, "breaking": {"a_threshold_is": "The least energy that an electron has to bring, for two parts at rest in their lowest forms. An ion can appear later than that, since no barrier or rate of breaking is calculated, and attachment happens only at the molecule's resonances, which aren't calculated either. A negative threshold means that the step gives out energy. To break a bond into neutrals or an ion pair, an electron usually has to excite the molecule first, which can take several eV more than the energy given. Only the breaks that are listed were calculated, and another, such as one within a ligand or the loss of H2 or HX, may need less.", "breaks": [{"parts": [{"species": "TaCl4(py)", "name": "tetrachloro(pyridine)tantalum", "spins": {"TaCl4(py)": "doublet", "TaCl4(py)⁺": "singlet", "TaCl4(py)⁻": "triplet"}, "in_ωB97M-V_eV": {"adiabatic ionisation energy": 6.56, "adiabatic electron affinity": 1.65}}, {"species": "Cl", "name": "chlorine atom", "spins": {"Cl": "doublet", "Cl⁺": "triplet", "Cl⁻": "singlet"}, "in_ωB97M-V_eV": {"adiabatic ionisation energy": 12.99, "adiabatic electron affinity": 3.59}}], "thresholds": [{"bond dissociation energy at 0 K": "TaCl5(py) → TaCl4(py) + Cl", "eV": {"ωB97M-V": 3.61, "PBE0-D3(BJ)": 3.73, "r²SCAN-D4": 3.91, "B2GP-PLYP-D3(BJ)": 3.85}, "agreement": "They agree on its sign, and span 0.30 eV (8% of ωB97M-V's).", "of_which_eV": {"zero-point": -0.06, "spin–orbit": -0.1}}, {"dissociative ionisation": "e⁻ + TaCl5(py) → TaCl4(py)⁺ + Cl + 2 e⁻", "eV": {"ωB97M-V": 10.18, "PBE0-D3(BJ)": 10.1, "r²SCAN-D4": 10.15, "B2GP-PLYP-D3(BJ)": 10.14}, "agreement": "They agree on its sign, and span 0.08 eV (1% of ωB97M-V's).", "of_which_eV": {"zero-point": -0.03, "spin–orbit": -0.05}, "dissociation_energy_of_TaCl5(py)⁺_into_these_in_ωB97M-V_eV": 0.71}, {"dissociative ionisation": "e⁻ + TaCl5(py) → TaCl4(py) + Cl⁺ + 2 e⁻", "eV": {"ωB97M-V": 16.6, "PBE0-D3(BJ)": 16.7, "r²SCAN-D4": 16.94, "B2GP-PLYP-D3(BJ)": 16.74}, "agreement": "They agree on its sign, and span 0.34 eV (2% of ωB97M-V's).", "of_which_eV": {"zero-point": -0.06, "spin–orbit": -0.08}, "dissociation_energy_of_TaCl5(py)⁺_into_these_in_ωB97M-V_eV": 7.13}, {"dissociative attachment": "e⁻ + TaCl5(py) → TaCl4(py)⁻ + Cl", "eV": {"ωB97M-V": 1.96, "PBE0-D3(BJ)": 1.91, "r²SCAN-D4": 2.02, "B2GP-PLYP-D3(BJ)": 2.22}, "agreement": "They agree on its sign, and span 0.31 eV (16% of ωB97M-V's).", "of_which_eV": {"zero-point": -0.14, "spin–orbit": -0.09}, "dissociation_energy_of_TaCl5(py)⁻_into_these_in_ωB97M-V_eV": 4.33}, {"dissociative attachment": "e⁻ + TaCl5(py) → TaCl4(py) + Cl⁻", "eV": {"ωB97M-V": 0.03, "PBE0-D3(BJ)": 0.21, "r²SCAN-D4": 0.34, "B2GP-PLYP-D3(BJ)": 0.34}, "agreement": "They leave its sign open, as one is within 0.05 eV of zero, and span 0.31 eV.", "of_which_eV": {"zero-point": -0.06, "spin–orbit": -0.06}, "dissociation_energy_of_TaCl5(py)⁻_into_these_in_ωB97M-V_eV": 2.39}, {"ion pair": "e⁻ + TaCl5(py) → TaCl4(py)⁺ + Cl⁻ + e⁻", "eV": {"ωB97M-V": 6.59, "PBE0-D3(BJ)": 6.58, "r²SCAN-D4": 6.58, "B2GP-PLYP-D3(BJ)": 6.63}, "agreement": "They agree on its sign, and span 0.05 eV (1% of ωB97M-V's).", "of_which_eV": {"zero-point": -0.03, "spin–orbit": -0.01}}]}, {"parts": [{"species": "TaCl5", "name": "tantalum pentachloride", "spins": {"TaCl5": "singlet", "TaCl5⁺": "doublet", "TaCl5⁻": "doublet"}, "in_ωB97M-V_eV": {"adiabatic ionisation energy": 10.29, "adiabatic electron affinity": 2.74}}, {"species": "pyridine", "name": "pyridine", "spins": {"pyridine": "singlet", "pyridine⁺": "doublet"}, "in_ωB97M-V_eV": {"adiabatic ionisation energy": 9.12}, "notes": ["No form of pyridine⁻ was found that holds its electron and lies less than 1 eV above pyridine, in ωB97X-D3(BJ) and without zero-point energy."]}], "thresholds": [{"bond dissociation energy at 0 K": "TaCl5(py) → TaCl5 + pyridine", "eV": {"ωB97M-V": 1.31, "PBE0-D3(BJ)": 1.26, "r²SCAN-D4": 1.24, "B2GP-PLYP-D3(BJ)": 1.41}, "agreement": "They agree on its sign, and span 0.17 eV (13% of ωB97M-V's).", "of_which_eV": {"zero-point": -0.08, "spin–orbit": 0.01}}, {"dissociative ionisation": "e⁻ + TaCl5(py) → TaCl5⁺ + pyridine + 2 e⁻", "eV": {"ωB97M-V": 11.59, "PBE0-D3(BJ)": 11.38, "r²SCAN-D4": 11.31, "B2GP-PLYP-D3(BJ)": 11.66}, "agreement": "They agree on its sign, and span 0.35 eV (3% of ωB97M-V's).", "of_which_eV": {"zero-point": -0.08, "spin–orbit": 0.0}, "dissociation_energy_of_TaCl5(py)⁺_into_these_in_ωB97M-V_eV": 2.12}, {"dissociative ionisation": "e⁻ + TaCl5(py) → TaCl5 + pyridine⁺ + 2 e⁻", "eV": {"ωB97M-V": 10.43, "PBE0-D3(BJ)": 10.2, "r²SCAN-D4": 10.05, "B2GP-PLYP-D3(BJ)": 10.54}, "agreement": "They agree on its sign, and span 0.49 eV (5% of ωB97M-V's).", "of_which_eV": {"zero-point": -0.13, "spin–orbit": 0.01}, "dissociation_energy_of_TaCl5(py)⁺_into_these_in_ωB97M-V_eV": 0.96}, {"dissociative attachment": "e⁻ + TaCl5(py) → TaCl5⁻ + pyridine", "eV": {"ωB97M-V": -1.43, "PBE0-D3(BJ)": -1.24, "r²SCAN-D4": -1.11, "B2GP-PLYP-D3(BJ)": -1.05}, "agreement": "They agree on its sign, and span 0.38 eV (27% of ωB97M-V's).", "of_which_eV": {"zero-point": -0.11, "spin–orbit": -0.09}, "dissociation_energy_of_TaCl5(py)⁻_into_these_in_ωB97M-V_eV": 0.93}, {"ion pair": "e⁻ + TaCl5(py) → TaCl5⁻ + pyridine⁺ + e⁻", "eV": {"ωB97M-V": 7.69, "PBE0-D3(BJ)": 7.7, "r²SCAN-D4": 7.7, "B2GP-PLYP-D3(BJ)": 8.08}, "agreement": "They agree on its sign, and span 0.39 eV (5% of ωB97M-V's).", "of_which_eV": {"zero-point": -0.16, "spin–orbit": -0.09}}]}], "notes": ["In ωB97M-V the lowest dissociative ionisation here is e⁻ + TaCl5(py) → TaCl4(py)⁺ + Cl + 2 e⁻, at 10.18 eV. Another is lower in r²SCAN-D4.", "In ωB97M-V the lowest dissociative attachment here is e⁻ + TaCl5(py) → TaCl5⁻ + pyridine, at -1.43 eV. It's the lowest in the other methods too."]}, "structures": [{"species": "TaCl5(py)", "spin": "singlet", "in_ωB97X-D3(BJ)": {"parts": [{"part": "Ta", "count": 1, "Hirshfeld_charge_e": 0.56}, {"part": "Cl", "count": 4, "distances_Å": {"Ta–Cl": 2.329}, "Hirshfeld_charge_e": -0.18}, {"part": "Cl", "count": 1, "distances_Å": {"Ta–Cl": 2.27}, "Hirshfeld_charge_e": -0.11}, {"part": "py", "count": 1, "distances_Å": {"Ta–N": 2.346}, "Hirshfeld_charge_e": 0.26}], "angles_degrees": {"Cl–Ta–Cl": [89, 90, 96, 97, 167], "Cl–Ta–N": [84, 180]}, "zero_point_energy_eV": 2.699, "atoms_Å": "Ta 0.000 0.000 0.000; Cl -1.395 -1.486 -1.127; Cl -1.042 1.773 -1.093; Cl 1.763 -0.175 -1.419; Cl 0.636 -1.735 1.418; Cl 0.988 1.525 1.457; C -1.631 0.143 2.798; C -2.682 0.246 3.701; C -3.979 0.391 3.212; C -4.172 0.428 1.832; C -3.068 0.319 0.996; N -1.820 0.180 1.469; H -0.602 0.027 3.137; H -2.474 0.211 4.772; H -4.827 0.474 3.897; H -5.167 0.541 1.396; H -3.175 0.342 -0.088"}}, {"species": "TaCl5(py)⁺", "spin": "doublet", "⟨S²⟩_in_ωB97M-V": 0.76, "starts_relaxed": {"by the learned potential": 20, "by DFT": 3}, "in_ωB97X-D3(BJ)": {"parts": [{"part": "Ta", "count": 1, "Hirshfeld_charge_e": 0.6, "Hirshfeld_spin": 0.01}, {"part": "Cl", "count": 3, "distances_Å": {"Ta–Cl": 2.244}, "Hirshfeld_charge_e": -0.02, "Hirshfeld_spin": 0.0}, {"part": "Cl", "count": 2, "distances_Å": {"Ta–Cl": 2.452}, "Hirshfeld_charge_e": 0.05, "Hirshfeld_spin": 0.5}, {"part": "py", "count": 1, "distances_Å": {"Ta–N": 2.302}, "Hirshfeld_charge_e": 0.36, "Hirshfeld_spin": 0.0}], "angles_degrees": {"Cl–Ta–Cl": [63, 92, 93, 95, 98, 105, 156], "Cl–Ta–N": [81, 87, 172]}, "zero_point_energy_eV": 2.7, "atoms_Å": "Ta 0.000 0.000 0.000; Cl -1.298 -1.281 -1.307; Cl -0.765 2.126 -0.953; Cl 1.833 -0.025 -1.286; Cl 0.751 -1.371 1.610; Cl 0.688 2.061 1.137; C -1.753 0.410 2.659; C -2.846 0.639 3.481; C -4.106 0.795 2.902; C -4.219 0.715 1.514; C -3.079 0.482 0.760; N -1.860 0.328 1.316; H -0.757 0.288 3.084; H -2.702 0.694 4.562; H -4.986 0.976 3.524; H -5.181 0.831 1.012; H -3.138 0.418 -0.326"}}, {"species": "TaCl5(py)⁻", "spin": "doublet", "⟨S²⟩_in_ωB97M-V": 0.75, "starts_relaxed": {"by the learned potential": 20, "by DFT": 2}, "in_ωB97X-D3(BJ)": {"parts": [{"part": "Ta", "count": 1, "Hirshfeld_charge_e": 0.4, "Hirshfeld_spin": 0.75}, {"part": "Cl", "count": 2, "distances_Å": {"Ta–Cl": 2.425}, "Hirshfeld_charge_e": -0.33, "Hirshfeld_spin": 0.06}, {"part": "Cl", "count": 2, "distances_Å": {"Ta–Cl": 2.379}, "Hirshfeld_charge_e": -0.26, "Hirshfeld_spin": 0.0}, {"part": "Cl", "count": 1, "distances_Å": {"Ta–Cl": 2.362}, "Hirshfeld_charge_e": -0.3, "Hirshfeld_spin": 0.07}, {"part": "py", "count": 1, "distances_Å": {"Ta–N": 2.315}, "Hirshfeld_charge_e": 0.07, "Hirshfeld_spin": 0.06}], "angles_degrees": {"Cl–Ta–Cl": [89, 90, 92, 98, 164, 175], "Cl–Ta–N": [82, 88, 180]}, "zero_point_energy_eV": 2.655, "atoms_Å": "Ta 0.000 0.000 0.000; Cl -1.406 -1.399 -1.394; Cl -0.997 1.921 -0.987; Cl 1.839 -0.210 -1.468; Cl 0.492 -1.866 1.392; Cl 1.246 1.421 1.520; C -1.599 0.252 2.768; C -2.650 0.358 3.674; C -3.955 0.413 3.188; C -4.157 0.359 1.809; C -3.050 0.250 0.972; N -1.798 0.197 1.445; H -0.557 0.215 3.091; H -2.435 0.399 4.745; H -4.804 0.498 3.874; H -5.159 0.396 1.376; H -3.150 0.191 -0.113"}}], "run_times": ["ωB97X-D3(BJ) relaxations of a neutral species, with its vibrations, and its single points in four functionals and with spin–orbit coupling, and its ions at that structure, its Hartree–Fock orbitals and its dipole in small fields, in PySCF, 2 runs (16 to 17 atoms): 1,653 to 2,539 s each on 16 vCPUs (AMD EPYC, Intel Xeon).", "search over the ions' shapes, conformers and spins, with the learned potential OrbMol-v2, 4 runs (6 to 17 atoms): 26 to 114 s each on 4 vCPUs (AMD EPYC).", "ωB97X-D3(BJ) relaxations of a cation, with its vibrations, and its single points in four functionals and with spin–orbit coupling, in PySCF, 2 runs (16 to 17 atoms): 1,596 to 1,824 s each on 16 vCPUs (AMD EPYC).", "ωB97X-D3(BJ) relaxations of an anion, with its vibrations, and its single points in four functionals and with spin–orbit coupling, in PySCF, 2 runs (16 to 17 atoms): 3,668 to 4,101 s each on 16 vCPUs (AMD EPYC).", "search over shapes, conformers and spins, with the learned potential OrbMol-v2 (16 atoms): 68 s on 4 vCPUs (AMD EPYC).", "ωB97X-D3(BJ) relaxations of a neutral species, with its vibrations, and its single points in four functionals and with spin–orbit coupling, and its ions at that structure, its Hartree–Fock orbitals and its dipole in small fields, in PySCF, 2 runs (1 to 11 atoms): 20 to 590 s each on 4 vCPUs (AMD EPYC).", "ωB97X-D3(BJ) relaxations of a cation, with its vibrations, and its single points in four functionals and with spin–orbit coupling, in PySCF, 2 runs (1 to 11 atoms): 14 to 1,861 s each on 4 vCPUs (AMD EPYC, Intel Xeon).", "ωB97X-D3(BJ) relaxations of an anion, with its vibrations, and its single points in four functionals and with spin–orbit coupling, in PySCF (1 atoms): 13 s on 4 vCPUs (AMD EPYC).", "ωB97X-D3(BJ) relaxations of a neutral species, with its vibrations, and its single points in four functionals and with spin–orbit coupling, and its ions at that structure, its Hartree–Fock orbitals and its dipole in small fields, in PySCF (6 atoms): 1,146 s on 8 vCPUs (AMD EPYC).", "ωB97X-D3(BJ) relaxations of a cation, with its vibrations, and its single points in four functionals and with spin–orbit coupling, in PySCF (6 atoms): 1,371 s on 8 vCPUs (AMD EPYC).", "ωB97X-D3(BJ) relaxations of an anion, with its vibrations, and its single points in four functionals and with spin–orbit coupling, in PySCF (6 atoms): 1,270 s on 8 vCPUs (AMD EPYC).", "ωB97X-D3(BJ) relaxations of an anion, in PySCF (11 atoms): 216 s on 4 vCPUs (AMD EPYC)."]}